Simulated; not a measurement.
{"formula": "Ni2MnIn", "space_group": "Fm-3m", "property": "surface energy and work function", "of": {"face": "(1 1 0)", "termination": "Ni2MnIn, with Ni2MnIn at 2.13 Å beneath it as cut"}, "method": {"name": "r²SCAN on a slab", "program": "dft", "known_error": "In our r²SCAN tests on four faces of Fe and Ni, work functions were 0.25 to 1.0 eV too low, and Fe's mean surface energy matched measurement; other magnets' are untested."}, "notes": ["The slab was started in the crystal's magnetic order, and no other was tried at the face.", "The surface stress is rough: in our test on one face of a metal, it went from 0.8 to 1.9 N/m with the mesh and the thickness.", "The moments are sizes, for each element's outermost atoms, however deep those lie. Each is within a sphere whose radius is about 0.4 of its atom's shortest bond, so a change in that bond at the face changes the value by that alone.", "The cut breaks 15.6 Mn–In (3.01 Å), 15.6 Ni–In (2.61 Å), 15.6 Ni–Mn (2.61 Å) and 15.6 Ni–Ni (3.01 Å) bonds per nm², for the two new faces together.", "The slab is bare and stoichiometric. A learned potential (PET-OMat) chose its cut and starting positions, from which r²SCAN relaxed it. A reconstruction may have been missed, and no other thickness was tried.", "The remaining notes are on the crystal's structure and ground state.", "r²SCAN can give a metal moments that are too large, or that the real one lacks, and can choose the wrong order."], "caution": "The crystal's structure or ground state is in some doubt; see the notes after the results.", "values": {"surface_energy_J_per_m2": 1.43, "work_function_eV": 4.52, "tensile_surface_stress_averaged_over_directions_N_per_m": 2.7, "outer_atoms_move_out_from_slab_middle_A": {"Ni": -0.17, "Mn": -0.01, "In": 0.3}, "moment_within_spheres_of_topmost_atoms_μB": {"Ni": 0.51, "Mn": 4.07}, "their_moment_within_spheres_in_the_crystal_μB": {"Ni": 0.52, "Mn": 3.85}}, "structure": {"cell": {"a": 6.027}, "sites": [["Ni", "8c", 0.25, 0.25, 0.25], ["Mn", "4a", 0, 0, 0], ["In", "4b", 0.5, 0.5, 0.5]], "relaxed_in": "r²SCAN", "starting_structure": "a measured one from the Crystallography Open Database", "slab": {"atoms": 20, "thickness_A": 10.7, "surface_cell": {"a": 4.26, "b": 6.03, "gamma": 90.0}}}, "ground_state": {"method": "r²SCAN", "program": "dft", "energy_above_hull_meV_per_atom": 49, "magnetic_order": "ferromagnetic"}, "notes_on_the_results": {"notes": ["The remaining notes are on the crystal's structure and ground state.", "Another structure of this formula, one built by analogy with a form of Ni₂MnGa, in space group I4/mmm, lies 5 meV per atom below the crystal."]}, "run_times": {"this_property": ["The learned potential PET-OMat, first guess at the structure, which DFT may not use (4 atoms): 15 s on 4 vCPUs (AMD EPYC).", "The learned potential PET-OMat, screening and relaxations of candidate slabs, 3 runs (at most 96 atoms): from 32 s (1 face) to 65 s (8 faces) on 16 vCPUs, summing to 2.1 min.", "r²SCAN relaxation in a fixed cell, 6 runs (spin-polarised, cell with vacuum): from 17 s (12 atoms, 81 k-points, 4 steps) to 96 s (24 atoms, 45 k-points, 4 steps) on 16 vCPUs (AMD EPYC), summing to 5.1 min.", "r²SCAN single point, 8 runs (spin-polarised): from 19 s (12 atoms, 169 k-points, cell with vacuum) to 2.1 min (24 atoms, 104 k-points, cell with vacuum) on 16 vCPUs (AMD EPYC), summing to 8.1 min.", "r²SCAN single point, 3 runs (4 atoms, spin-polarised): from 66 s (3,211 k-points) to 2.5 min (3,627 k-points) on 4 vCPUs (AMD EPYC), summing to 4.9 min.", "Together these used 4.4 vCPU-hours.", "These runs were for 6 cuts of its faces together."]}}